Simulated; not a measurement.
{"step": "WBr* → W* + Br*", "face": "tetragonal WSi₂(112)", "about": "Part of a network of reactions for the thermal atomic layer deposition of WSi2 on itself. The slab was cut from the crystal at rev-vdW-DF2's lattice (a = 3.226, c = 7.858 Å), and is 8.4 Å thick, with its lowest 57% of atoms held and Si outermost. In rev-vdW-DF2 it had the lowest surface energy of 19 endings of 9 low-index faces that aren't polar, each in its smallest cell, at chemical potentials midway between those of the film's equilibria with its two neighbouring solids. In rev-vdW-DF2's tests of this slab with Cl, CO and an adatom, a finer k-mesh than the energies' moved an energy of adsorption by up to 0.005 eV (0.3%), a wider cell (where the site was the same) by 0.04 eV (2.4%), and more held layers by 0.09 eV (5.5%), where the percentages are of those energies' mean size. Its outer atoms shift off their symmetric places, in patterns that lie within 0.02 eV a cell of one another. The film is taken to be this form of the crystal, though it may grow in another, or be amorphous.", "method": "Plane-wave PAW DFT in our DFT code. rev-vdW-DF2 made the structures and vibrations, from starts that learned potentials proposed, and r²SCAN+rVV10, optB88-vdW and RPBE are single points on those structures. optB88-vdW is close kin to rev-vdW-DF2, so their agreement shows little, and RPBE has no dispersion, so it binds large fragments too weakly. A star marks what is adsorbed. Each fragment is alone in its cell on a clean face, where a film that grows is crowded and rough. Energies are electronic, with no zero-point energy unless they say so. The slab is W24Si60, with its lowest 48 atoms held, in a cell of 1.24 nm² by 25 Å, with a dipole correction. Its k-mesh is 2×2 shifted for structures and 3×3 for energies, which are extrapolated from a Gaussian smearing of 0.2 eV. Each energy had a search for lower electronic states. rev-vdW-DF2's also tested for a magnet, and the other methods have spin only where it found one. Wavenumbers are with the slab held still, so by the reduced mass the stretch of a bond to one of its atoms is too low, by up to about half where that atom is much the lighter. Reactants and products are each at their lowest found, and apart, from runs that aren't among those timed here. Atoms count as bonded within 1.22 times the sum of their covalent radii plus 0.1 Å, and hollows of different stacking aren't told apart.", "search": "The learned potential PET-MAD began 18 scans and 40 guesses with the bonds half made, and refined the lowest, which it also tried at 24 other places. Another learned potential climbed from 32 copies of the lowest tops. DFT tried 1 of the lowest paths, and a lower one may exist. Moves between sites and conformers are taken to be faster than the step. One calculator jumped between all these structures, which is the likely cause of any warning on its trajectory's energy.", "known_errors": ["Against 15 barriers of small molecules on Ru, Rh, Ir and NiAl, derived from measurements (three are those of functionals that match molecular beams, one of them RPBE), the mean absolute error was 0.41 eV (46% of the mean size) in rev-vdW-DF2, 0.50 (55%) in r²SCAN+rVV10, 0.35 (39%) in optB88-vdW and 0.16 (18%) in RPBE. On average rev-vdW-DF2 put the 7 from the gas 0.56 eV (77%) too low, the 5 splittings on the surface 0.29 eV (31%) too low and the 3 recombinations 0.28 eV (22%) too high. In rev-vdW-DF2, 29 differences between them of over 0.2 eV (0.87 on average) were 58% off, and 86% had the right sign. So rev-vdW-DF2 missed our pass mark (0.2 eV and 25%, with differences under 50% off and 85% right in sign). RPBE met it. Trends between faces are barely tested. No measured case had a halogen, a precursor or a large ligand, or was on Mo or a silicide.", "In all 26 whole reactions that were checked against tabulated enthalpies (of metal halides, carbonyls and RuO₄), all four methods put the way from the gaseous precursor to the film too far uphill, by a mean 1.6 to 1.9 eV a molecule (47% to 57% of the mean size). Their spread doesn't show this error, and how it's shared among the steps is unknown.", "A random 162 steps were searched again on PET-MAD alone, about three times as hard and from another seed. In rev-vdW-DF2 its top was over 0.1 eV lower (about 14% of a typical barrier) in 24, and that much higher in 11. Only 10 of the lower ones were converged saddles that lead to the products, and those were at most 0.5 eV lower.", "As a test of the program alone, VASP made r²SCAN+rVV10 single points on the same structures for 1099 steps of smaller fragments without spin. Its barriers differed from our DFT code's by a mean 0.004 eV (0.6% of their mean size), and by at most 0.03."], "outcome": "The top is a saddle that was converged on DFT's forces, with a negative curvature along its mode. DFT relaxations from its two sides gave the structures before and after it. Those could stop at 0.05 eV/Å, so either may be a shelf and no true minimum.", "top_above_the_reactants_eV": {"rev-vdW-DF2": 1.19, "r²SCAN+rVV10": 1.33, "optB88-vdW": 1.19, "RPBE": 1.29, "range": "0.14 eV, 11% of their mean size (0.14 eV without RPBE)"}, "reaction_energy_eV": {"rev-vdW-DF2": 0.99, "r²SCAN+rVV10": 1.06, "optB88-vdW": 0.98, "RPBE": 1.03, "range": "0.08 eV, 8% of their mean size (0.08 eV without RPBE)", "signs": "agree"}, "rates": {"about": "By transition-state theory, at kT/h over the highest in free energy of the top and the two sides, with no tunnelling, diffusion or count of equivalent paths. Where two fragments meet, a constant is per site, and is to be multiplied by both coverages. The adsorbate's atoms vibrate harmonically on a rigid slab, with imaginary modes and those under 50 cm⁻¹ raised to that, which understates the entropy of what is loosely bound.", "°C": [200, 300, 400], "forward": {"rev-vdW-DF2_zero_point_change_to_the_top_eV": -0.01, "rev-vdW-DF2_prefactor_over_the_top_at_300_°C_per_s": "2.3e+12", "log10_rate_constant_per_s": {"rev-vdW-DF2": [-0.3, 1.9, 3.5], "r²SCAN+rVV10": [-1.7, 0.8, 2.5], "optB88-vdW": [-0.3, 1.9, 3.5], "RPBE": [-1.3, 1.1, 2.8], "range": [1.4, 1.1, 1.0], "range_without_RPBE": [1.4, 1.1, 1.0]}}, "backward": {"rev-vdW-DF2_zero_point_change_to_the_top_eV": -0.01, "rev-vdW-DF2_prefactor_over_the_top_at_300_°C_per_s": "2.0e+12", "log10_rate_constant_per_s": {"rev-vdW-DF2": [10.2, 10.6, 10.8], "r²SCAN+rVV10": [9.5, 10.0, 10.4], "optB88-vdW": [10.1, 10.5, 10.8], "RPBE": [9.5, 10.0, 10.4], "range": [0.7, 0.6, 0.4], "range_without_RPBE": [0.7, 0.6, 0.4]}}}, "in_rev-vdW-DF2": {"apart": {"WBr*": "W to 5 Si and 2 W", "W*": "W to 5 Si and 2 W", "Br*": "Br to 1 Si"}, "along_the_path": {"before": {"eV_against_the_top_on_the_structures_mesh": -1.18, "parting_W1–Br2_Å": 2.42, "bonded": "W to 5 Si and 2 W"}, "top": {"eV_against_the_top_on_the_structures_mesh": 0.0, "parting_W1–Br2_Å": 3.35, "bonded": "W to 5 Si and 2 W; Br to 1 Si"}, "after": {"eV_against_the_top_on_the_structures_mesh": -0.16, "parting_W1–Br2_Å": 4.58, "bonded": "W to 5 Si and 2 W; Br to 1 Si"}}, "at_the_top": {"bonds_to_the_slab_Å": {"W1–Si(s)": [2.46, 2.47, 2.48, 2.51, 2.56], "W1–W(s)": [3.08, 3.25], "Br2–Si(s)": [2.47]}, "bader_charge_e": -0.49, "bader_charges_e": {"W1": 0.07, "Br2": -0.56}, "work_function_eV": {"clean": 4.63, "with_it": 4.77}, "d_band_centre_of_the_bonded_atoms_when_clean_eV": -0.31, "largest_move_of_a_slab_atom_Å": 0.38, "wavenumbers_cm-1": "49i 48 113 135 139 153", "structure_Å": "W1 0.00 0.00 0.64; Br2 2.80 0.75 2.32; Si(s) -0.12 0.06 -1.83; W(s) -0.91 2.52 -1.20; W(s) 2.33 -0.71 -1.25; Si(s) -1.68 -1.57 -0.50; Si(s) 1.47 1.67 -0.47; Si(s) -2.32 0.80 0.11; Si(s) 0.74 -2.28 0.09; Si(s) 3.81 1.03 0.08"}}, "run_times": ["a search for a fragment's poses with the learned potential PET-MAD (86 atoms): 167 s on 16 vCPUs (AMD EPYC).", "a search for a step's saddles with the learned potential PET-MAD (86 atoms): 459 s on 16 vCPUs (Intel Xeon).", "rev-vdW-DF2 search for a saddle and its ends in our DFT code, with the learned potential PET-MAD choosing the steps (86 atoms): 259 s on 16 vCPUs (AMD EPYC).", "rev-vdW-DF2 relaxation of a slab in our DFT code (84 atoms): 26 s on 16 vCPUs (AMD EPYC).", "rev-vdW-DF2 single point on a slab in our DFT code, with a search for lower electronic states, 3 runs (84 to 86 atoms): 16 to 190 s each on 16 vCPUs (AMD EPYC).", "r²SCAN+rVV10 single point on a slab in our DFT code, with a search for lower electronic states, 2 runs (84 to 86 atoms): 82 to 195 s each on 16 vCPUs (AMD EPYC, Intel Xeon).", "optB88-vdW single point on a slab in our DFT code, with a search for lower electronic states, 2 runs (84 to 86 atoms): 29 to 39 s each on 16 vCPUs (AMD EPYC).", "RPBE single point on a slab in our DFT code, with a search for lower electronic states, 2 runs (84 to 86 atoms): 19 to 45 s each on 16 vCPUs (AMD EPYC).", "searches for saddles and their ends with a learned potential, and not DFT (86 atoms): 33 s on one shared H100.", "rev-vdW-DF2 force constants of an adsorbate by finite differences in our DFT code (86 atoms): 216 s on 16 vCPUs (AMD EPYC)."]}